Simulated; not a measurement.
{"formula": "Sc4AgAuGa2", "space_group": "R-3m", "property": "plasma frequency and Fermi velocity", "method": {"name": "r²SCAN", "program": "The DFT code and BoltzTraP2 26.3.1", "known_error": "In our tests on 28 metals, its plasma frequencies missed the measured ones by 13% in the median and were mostly too high, most of all in the magnets Fe and FeSn, at 1.7 and 2.6 times the measured."}, "notes": ["BoltzTraP2 interpolated the bands from 144 irreducible k-points. The sums over the Fermi surface are at 300 K, without spin–orbit coupling. The plasma frequency is Drude's, unscreened. All electrons are taken to have one mean free path λ, which isn't calculated. Correlations that make electrons heavier are left out."], "values": {"plasma_frequency_eV": 3.6, "rms_fermi_velocity_1e5_m_per_s": 4.3, "resistivity_times_mean_free_path_1e-16_ohm_m2": 16.9, "lowest_plasma_frequency_eV": 3.59, "highest_plasma_frequency_eV": 3.6, "resistivity_times_mean_free_path_along_best_axis_1e-16_ohm_m2": 16.9, "resistivity_times_mean_free_path_along_worst_axis_1e-16_ohm_m2": 17.1}, "structure": {"cell": {"a": 4.782, "c": 23.433}, "sites": [["Sc", "6c", 0, 0, 0.1266], ["Sc", "6c", 0, 0, 0.3769], ["Ag", "3a", 0, 0, 0], ["Au", "3b", 0, 0, 0.5], ["Ga", "6c", 0, 0, 0.2535]], "relaxed_in": "r²SCAN", "starting_structure": "a calculated one from the Alexandria database"}, "ground_state": {"method": "r²SCAN", "program": "dft", "energy_above_hull_meV_per_atom": 16, "magnetic_order": "none"}, "notes_on_the_results": {"notes": ["The plasma frequency is 3.60 eV in the ab plane and 3.59 along c, with a root mean square of 3.60. On their own k-mesh, these sums have 0.52 states per eV and atom at the Fermi level.", "The resistivity times λ is 16.9 × 10⁻¹⁶ Ω m² in the ab plane and 17.1 along c, with a harmonic mean of 16.9."]}, "run_times": {"this_property": ["r²SCAN single point with band energies, 2 runs (8 atoms, 256 k-points): 14 s (bands at 58 k-points) and 21 s (bands at 144 k-points) on 4 vCPUs (AMD EPYC).", "r²SCAN single point with band energies (8 atoms, 256 k-points, bands at 320 k-points): 10 s on 16 vCPUs (AMD EPYC).", "BoltzTraP2, band interpolation and Boltzmann transport, 2 runs (8 atoms, 7 bands): 7 s (58 irreducible k-points) and 8 s (144 irreducible k-points) on 4 vCPUs (AMD EPYC).", "Together these used 6.0 vCPU-minutes."]}}